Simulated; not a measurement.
{"formula": "Pb2B2O5", "space_group": "P1", "property": "point defect", "of": {"defect": "C on O's site", "site": ["O", "1a", 0.9023, 0.4318, 0.407]}, "method": {"name": "HSE06 supercell at one k-point, with the atoms held where r²SCAN left them after a search in PBEsol, and corrected for its size", "program": "VASP 6.6.1, with our DFT code for the band gap and the permittivities, and pydefect 0.10.1 for the correction"}, "notes": ["Charges from +4 to −2 were calculated, in a supercell of 108 atoms whose images lie 11.7 Å apart. There, at one mean-value k-point, away from Γ, VASP relaxed 25 defect structures with PBEsol, and then, with r²SCAN, the best at each charge that the defect held. A relaxation stops, often at its first step in the second functional, once it is predicted to gain under 4 meV more in the first or 8 meV in the second, and that gain is counted. One that runs out of steps may have up to 50 meV left. The size correction (after Kumagai and Oba) uses a static permittivity of 10.8 to 16.0 by axis. Of three sites it is on the one that is lowest at a charge of −2, by 0.44 and 0.77 eV in PBEsol. Its other charges were started only there, and on another site its levels may differ. Of the 15 sites that O has, only three were calculated.", "In such a compound of Pb, HSE06's gap may be too wide as well as too narrow, and the levels' depths err with it.", "The remaining notes are on the crystal's structure and ground state.", "The gap in r²SCAN is typically 20 to 30% too narrow, by our tests.", "With spin–orbit coupling a gap in r²SCAN is usually too narrow, so it needn't be nearer the real one than the gap without."], "caution": "Some of these results are doubtful; see the notes after them.", "structure": {"cell": {"a": 6.999, "b": 7.243, "c": 7.843, "alpha": 76.39, "beta": 76.63, "gamma": 73.66}, "sites": [["Pb", "1a", 0, 0, 0], ["Pb", "1a", 0.0168, 0.0841, 0.4871], ["Pb", "1a", 0.1926, 0.5564, 0.328], ["Pb", "1a", 0.566, 0.9541, 0.8559], ["Pb", "1a", 0.6642, 0.4707, 0.6621], ["Pb", "1a", 0.7514, 0.4872, 0.1711], ["B", "1a", 0.0431, 0.6396, 0.7983], ["B", "1a", 0.1895, 0.3099, 0.6991], ["B", "1a", 0.2023, 0.3453, 0.0069], ["B", "1a", 0.4906, 0.8596, 0.3942], ["B", "1a", 0.5234, 0.1634, 0.1583], ["B", "1a", 0.53, 0.1572, 0.4825], ["O", "1a", 0.0334, 0.2586, 0.0983], ["O", "1a", 0.0455, 0.1889, 0.7305], ["O", "1a", 0.0782, 0.5215, 0.6735], ["O", "1a", 0.117, 0.562, 0.9557], ["O", "1a", 0.305, 0.266, 0.8427], ["O", "1a", 0.3255, 0.2877, 0.5236], ["O", "1a", 0.3445, 0.3235, 0.1262], ["O", "1a", 0.4699, 0.9702, 0.2272], ["O", "1a", 0.4866, 0.6675, 0.4335], ["O", "1a", 0.5153, 0.9504, 0.5223], ["O", "1a", 0.614, 0.2102, 0.2933], ["O", "1a", 0.6627, 0.1712, 0.5965], ["O", "1a", 0.6709, 0.1463, 0.9938], ["O", "1a", 0.9023, 0.4318, 0.407], ["O", "1a", 0.9314, 0.8271, 0.7695]], "relaxed_in": "r²SCAN", "starting_structure": "a calculated one from the Materials Project"}, "values": {"host_band_gap_eV": 3.76, "stable_charges": [4, 3, 1, 0, -2], "further_charges_may_be_stable": true, "transition_levels": [{"charges": "+4/+3", "above_valence_band_eV": 1.68, "below_conduction_band_eV": 2.09}, {"charges": "+3/+1", "above_valence_band_eV": 2.12, "below_conduction_band_eV": 1.64}, {"charges": "+1/0", "above_valence_band_eV": 2.21, "below_conduction_band_eV": 1.56}, {"charges": "0/-2", "above_valence_band_eV": 2.56, "below_conduction_band_eV": 1.21}]}, "ground_state": {"method": "r²SCAN", "program": "our DFT code", "energy_above_hull_meV_per_atom": 0, "magnetic_order": "none"}, "notes_on_the_results": {"notes": ["VASP then ran HSE06 on seven of the defect's structures and on the perfect cell, with the atoms held. Those are the states that were stable in r²SCAN or might become so, and the hybrid hasn't tested any other charge. The valence-band top is the perfect cell's highest level, moved by r²SCAN's step from its k-point to the true top, and the gap of 3.8 eV is HSE06's by our DFT code. These values leave out spin–orbit coupling, which narrows the ground state's gap by 0.14 eV.", "As the Fermi level rises through the gap, the defect's charge goes from +4 to +3, then +1, then 0, then −2. (+4/+3) lies 1.68 eV above the valence-band top and 2.09 eV below the conduction-band bottom. (+3/+1) lies 2.12 eV above the valence-band top and 1.64 eV below the conduction-band bottom. It takes more than one electron at once (negative U), and there the charge +2 lies 0.15 eV higher. (+1/0) lies 2.21 eV above the valence-band top and 1.56 eV below the conduction-band bottom. (0/−2) lies 2.56 eV above the valence-band top and 1.21 eV below the conduction-band bottom. It takes more than one electron at once (negative U), and there the charge −1 lies 0.22 eV higher.", "Counting from the valence-band top, the study from r²SCAN's energies, in the same gap, has (+4/+3) at 1.60 eV; (+3/+1) at 2.10 eV; (+1/0) at 2.26 eV; (0/−2) at 2.48 eV.", "At a charge of −2, it has 4 Pb at 2.20 to 2.31 Å, where O had 4 Pb at 2.24 to 2.39 Å. At a charge of 0, it has 1 O at 1.50 Å and 3 Pb at 2.21 to 2.33 Å, where O had 4 Pb at 2.24 to 2.39 Å (of which 1 Pb is now 3.86 Å away), and lies 1.2 Å off the site. At a charge of +1, with one unpaired electron and 61% of the atoms' spin on one C and one O, it has 1 O at 1.39 Å and 3 Pb at 2.28 to 2.48 Å, where O had 4 Pb at 2.24 to 2.39 Å (of which 1 Pb is now 4.02 Å away), and lies 1.2 Å off the site. At a charge of +3, with one unpaired electron and 82% of the atoms' spin on one O, one C and one Pb, it has 1 O at 1.19 Å, where O had 4 Pb at 2.24 to 2.39 Å (of which 4 Pb are now 2.45 to 3.92 Å away), and lies 1.2 Å off the site, and 2 Pb atoms have moved 0.7 to 0.9 Å away from the defect's site. At a charge of +4, it has 1 O at 1.14 Å, where O had 4 Pb at 2.24 to 2.39 Å (of which 4 Pb are now 2.76 to 3.67 Å away), and lies 0.9 Å off the site, and one Pb atom has moved 1.4 Å away from the defect's site.", "At a charge of +4, HSE06 leaves a force of 0.8 eV/Å, net of any in the perfect cell, on an atom, so that state might gain up to some tenths of an eV by relaxing.", "No charge more positive than +4 was calculated, though it may reach one, so a level may be missing. Only the nearest neighbours are listed, so longer bonds may be left out."], "on_the_method": {"known_error": "Only two deep acceptors' levels were checked, which were 0.06 and 0.13 eV deeper than measured."}}, "run_times": {"this_property": ["Our DFT code, r²SCAN single point (27 atoms, 36 k-points): 12 s on 16 vCPUs (AMD EPYC).", "Our DFT code, HSE06 single point with band energies (27 atoms, 18 k-points, bands at 4 k-points): 3.3 min on 16 vCPUs (AMD EPYC).", "Our DFT code, r²SCAN single point with band energies (27 atoms, 60 k-points, bands at 4 k-points): 17 s on 16 vCPUs (AMD EPYC).", "Our DFT code, r²SCAN DFPT Γ-point phonons, permittivity and Born charges with their ground state (27 atoms, 36 k-points, further k-points of its own for the field's response): 1.8 min on 16 vCPUs (AMD EPYC).", "pydefect, finite-size charge corrections, 38 runs: 2 to 4 s each on 4 vCPUs, summing to 95 s.", "Its runs, timed or not, include those on the perfect crystal, and the semilocal search for the defect's structures."]}}